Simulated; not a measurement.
{"formula": "LaV2Ir2", "space_group": "I4/mmm", "property": "plasma frequency and Fermi velocity", "method": {"name": "r²SCAN", "program": "The DFT code and BoltzTraP2 26.3.1", "known_error": "In our tests on 28 metals, its plasma frequencies missed the measured ones by 13% in the median and were mostly too high, most of all in the magnets Fe and FeSn, at 1.7 and 2.6 times the measured."}, "notes": ["BoltzTraP2 interpolated the bands from 702 irreducible k-points. The sums over the Fermi surface are at 300 K, without spin–orbit coupling. The plasma frequency is Drude's, unscreened. All electrons are taken to have one mean free path λ, which isn't calculated. Correlations that make electrons heavier are left out.", "These are the figures of the magnetic order that is given, and can change much with that order."], "caution": "The crystal's structure or ground state is in some doubt; see the notes after the results.", "structure": {"cell": {"a": 4.262, "c": 10.434}, "sites": [["La", "2a", 0, 0, 0], ["V", "4d", 0, 0.5, 0.25], ["Ir", "4e", 0, 0, 0.3688]], "relaxed_in": "r²SCAN", "starting_structure": "a calculated one from the Alexandria database"}, "values": {"plasma_frequency_eV": 3.35, "rms_fermi_velocity_1e5_m_per_s": 3.69, "resistivity_times_mean_free_path_1e-16_ohm_m2": 16.9, "lowest_plasma_frequency_eV": 2.0, "highest_plasma_frequency_eV": 3.85, "resistivity_times_mean_free_path_along_best_axis_1e-16_ohm_m2": 13.0, "resistivity_times_mean_free_path_along_worst_axis_1e-16_ohm_m2": 42.0}, "ground_state": {"method": "r²SCAN", "program": "dft", "energy_above_hull_meV_per_atom": 67, "magnetic_order": "antiferromagnetic"}, "notes_on_the_results": {"notes": ["The plasma frequency is 3.85 eV in the ab plane and 2.00 along c, with a root mean square of 3.35. On their own k-mesh, these sums have 0.60 states per eV and atom at the Fermi level.", "The resistivity times λ is 13.0 × 10⁻¹⁶ Ω m² in the ab plane and 42.0 along c, with a harmonic mean of 16.9.", "The remaining notes are on the crystal's structure and ground state.", "Only some starts reach its moments, and DFT often gives such a metal moments that the real one lacks, so this one's may not be real."]}, "run_times": {"this_property": ["r²SCAN single point with band energies, 8 runs (10 atoms, 486 k-points, spin-polarised): from 21 s (bands at 50 k-points) to 54 s (bands at 320 k-points) on 16 vCPUs, summing to 4.6 min.", "BoltzTraP2, band interpolation and Boltzmann transport, 4 runs (10 atoms, 12 bands): from 3 s (50 irreducible k-points) to 6 s (702 irreducible k-points) on 4 vCPUs (Intel Xeon), summing to 17 s.", "Together these used 75 vCPU-minutes."]}}